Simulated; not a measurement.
{"material": "amorphous Ti₅₂Cu₃₀Ir₁₃Co₅", "nominal_atomic_percent": {"Co": 5.0, "Cu": 30.0, "Ir": 13.0, "Ti": 52.0}, "how_its_cells_were_made": "The learned potential PET-OMat-S 1.0 cooled 6 melts of about 100 atoms (starting temperature 1700 to 1900 K) at 13 to 15 K/ps, with its pressure corrected to DFT's, to 45% of their starting temperature, and then to 300 K in a few ps. VASP, in r²SCAN at one k-point, with collinear spin from a ferromagnetic start, then relaxed each glass's atoms and volume at 0 K. So fast a quench leaves more disorder than a real glass has, and the composition may really crystallise or unmix.", "cell": "Number 2 of 6. One cell's values scatter about the glass's.", "atoms_in_the_cell": {"Co": 5, "Cu": 30, "Ir": 13, "Ti": 52}, "structure": {"method": "A learned potential's quench, relaxed in r²SCAN by VASP.", "cubic_cell_side_angstrom": 11.385, "positions_angstrom": {"Co": [[7.81, 8.16, 1.0], [9.48, 9.59, 7.26], [10.11, 9.43, 4.48], [3.17, 10.0, 3.21], [3.29, 1.74, 10.6]], "Cu": [[9.63, 6.09, 1.56], [1.33, 3.22, 3.0], [5.65, 1.42, 11.28], [8.6, 0.79, 7.66], [9.96, 10.94, 0.55], [2.57, 7.81, 7.71], [9.56, 4.09, 0.09], [6.12, 10.57, 10.39], [1.87, 5.15, 10.77], [11.38, 1.58, 4.48], [1.03, 10.43, 4.66], [7.84, 4.37, 2.12], [3.71, 2.53, 1.93], [11.35, 3.79, 9.54], [7.55, 9.43, 3.5], [10.97, 6.02, 10.58], [7.15, 0.77, 3.61], [5.29, 8.5, 3.6], [3.98, 10.93, 11.28], [0.18, 4.48, 1.26], [10.27, 6.71, 3.86], [8.83, 1.97, 5.21], [8.88, 2.88, 9.41], [2.7, 4.8, 1.73], [6.62, 1.21, 8.98], [6.1, 2.51, 2.01], [8.24, 0.61, 10.48], [5.21, 4.84, 2.45], [2.44, 0.54, 1.41], [6.53, 8.4, 5.71]], "Ir": [[7.89, 7.57, 8.14], [1.72, 7.77, 10.22], [3.28, 2.4, 6.59], [11.11, 5.63, 6.23], [4.31, 9.8, 7.19], [3.69, 5.75, 8.93], [1.01, 8.22, 3.35], [7.06, 5.75, 6.35], [6.11, 7.95, 10.12], [4.84, 1.74, 4.3], [6.39, 5.95, 0.49], [11.19, 1.58, 1.75], [5.06, 3.12, 8.97]], "Ti": [[3.51, 3.94, 4.22], [3.89, 6.72, 0.0], [2.54, 3.5, 8.77], [5.84, 1.23, 6.56], [1.34, 11.1, 10.69], [9.73, 8.61, 2.25], [0.52, 10.5, 2.16], [10.6, 1.69, 10.73], [1.34, 9.93, 8.18], [7.53, 10.65, 1.27], [9.62, 0.06, 3.33], [8.15, 10.76, 5.6], [4.4, 3.96, 11.27], [10.9, 11.34, 6.35], [11.06, 8.8, 11.12], [0.98, 5.93, 8.37], [5.11, 7.33, 7.49], [3.05, 8.52, 5.19], [10.1, 3.52, 3.15], [9.29, 5.27, 8.07], [6.28, 5.41, 9.16], [6.73, 10.04, 7.91], [7.3, 6.76, 2.98], [2.7, 0.05, 6.22], [4.88, 0.09, 2.21], [6.71, 3.45, 4.33], [5.12, 6.18, 4.79], [8.97, 4.79, 5.2], [7.52, 3.25, 7.31], [1.22, 5.69, 4.02], [10.34, 2.79, 7.21], [5.45, 8.75, 1.15], [8.38, 9.31, 10.2], [3.5, 7.01, 2.74], [1.05, 1.22, 8.45], [2.47, 1.08, 3.81], [3.92, 0.56, 8.75], [8.51, 1.86, 1.47], [1.14, 3.45, 5.83], [7.1, 3.58, 11.04], [1.68, 2.74, 0.23], [2.8, 5.68, 6.27], [2.59, 9.07, 0.99], [10.35, 10.89, 9.11], [3.95, 9.03, 9.68], [8.94, 7.63, 5.81], [0.38, 8.1, 5.94], [5.27, 10.55, 4.95], [8.54, 6.59, 10.6], [1.02, 6.79, 1.34], [10.4, 7.88, 8.58], [5.04, 4.2, 6.65]]}}, "density": {"method": "The volume that VASP's r²SCAN gave after the learned potential's quench.", "known_error": "Against 31 measured amorphous metals it was 3% high on average, and its root-mean-square error in a change was 9%.", "g_per_cm3": 8.09}}